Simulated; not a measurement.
{"formula": "RbTlV2O6", "space_group": "C2/c", "property": "relaxed structure and formation energy", "method": {"name": "r²SCAN", "program": "our DFT code", "known_error": "On oxides and halides in our tests, it missed measured formation enthalpies by 0.07 eV per atom and volumes by 1% on average. Its competing phases and elements may have used any of our builds. Put on one zero, their energies agreed within 0.13 meV per atom in nine of ten, but about one magnetic run in fifty ended in another state."}, "notes": ["A learned potential took the relaxation's first steps, and DFT finished it. No distortion of lower symmetry was looked for, except any that an order of spins or orbitals brings, so the crystal may be unstable against one.", "The values with spin–orbit coupling rest on a further run, with no atom moved. All the others leave it out. In our tests on six compounds, our DFT code and VASP differed by 0.01 eV per atom on average in the coupling's effect on the formation energy.", "The hull is built from a list of measured and predicted phases of these elements, in the same method. Most of those were relaxed by a learned potential and then loosely by DFT, which in a few left the potential's cell as it was.", "In our tests the cohesive energies of 22 transition metals missed by 0.4 eV per atom on average, and a compound carries its elements' errors in proportion.", "Without spin–orbit coupling, which lowers free atoms of Tl, Pb, Bi and Po, the cohesive energy is too high.", "A label such as O1 counts that element's sites, in the structure's order.", "The formation energy is relative to bcc Rb, hcp Tl, bcc V and O₂ molecules.", "Our list of phases has no other structure of this formula, so none was compared.", "In a chromate or an alkali metal's vanadate, the gap in r²SCAN can be too wide, as four were by 15 to 23% in our tests."], "values": {"formation_energy_eV_per_atom": -2.308, "energy_above_hull_meV_per_atom": 20, "cohesive_energy_eV_per_atom": 5.23, "band_gap_eV": 3.09, "gap_is_direct": false, "least_direct_gap_eV": 3.12, "density_g_per_cm3": 4.43, "volume_Å3_per_atom": 18.28, "magnetic_order": "none", "formation_energy_with_spin_orbit_eV_per_atom": -2.289, "band_gap_with_spin_orbit_eV": 3.08, "least_direct_gap_with_spin_orbit_eV": 3.11, "dimensions_of_bonding": 3, "is_polar": false, "nearest_neighbours_Å": {"V–O": 1.63, "Rb–O": 2.78, "Tl–O": 2.8}, "neighbours": {"Rb": "8 O (6 at 2.78 to 2.94 and 2 at 3.48 Å) [2 more O at 3.82 Å]", "Tl": "6 O (2 at 2.80, 2 at 2.89 and 2 at 3.14 Å) [2 more O at 3.41 Å]", "V": "4 O (1 at 1.63, 1 at 1.65 and 2 at 1.80 Å) [VO₄ tetrahedron, uneven bonds]", "O1": "1 V at 1.65 Å, 1 Tl at 2.80 Å and 3 Rb (1 at 2.91, 1 at 2.94 and 1 at 3.48 Å)", "O2": "1 V at 1.63 Å, 1 Rb at 2.78 Å and 1 Tl at 2.89 Å", "O3": "2 V at 1.80 Å (145° apart) and 1 Tl at 3.14 Å"}, "shortest_distances_of_other_pairs_Å": {"V–V": 3.43, "Rb–Tl": 3.71, "Rb–Rb": 3.74, "Tl–V": 3.79, "Rb–V": 3.82}, "lowest_mixture_of_other_formulas": [{"formula": "Rb3V5O14", "space_group": "P31m", "share_of_atoms": 0.55, "formation_energy_eV_per_atom": -2.55, "structure_is_from": "the Materials Project"}, {"formula": "Tl4V2O7", "space_group": "P-3m1", "share_of_atoms": 0.325, "formation_energy_eV_per_atom": -1.869, "structure_is_from": "the Materials Project"}, {"formula": "RbVO3", "space_group": "Pbcm", "share_of_atoms": 0.125, "formation_energy_eV_per_atom": -2.543, "structure_is_from": "the Materials Project"}], "energy_above_that_mixture_meV_per_atom": 20}, "structure": {"cell": {"a": 11.138, "b": 11.608, "c": 5.683, "beta": 95.61}, "sites": [["Rb", "4e", 0, 0.105, 0.25], ["Tl", "4e", 0, 0.6891, 0.25], ["V", "8f", 0.2187, 0.4173, 0.2572], ["O", "8f", 0.1347, 0.1081, 0.7224], ["O", "8f", 0.1437, 0.2979, 0.2014], ["O", "8f", 0.1771, 0.4799, 0.5271]], "relaxed_in": "r²SCAN", "before_relaxation": {"source": "a calculated one from the Alexandria database", "space_group": "C2/c", "cell": {"a": 11.491, "b": 11.681, "c": 5.934, "beta": 99.23}, "sites": [["Rb", "4e", 0, 0.1056, 0.25], ["Tl", "4e", 0, 0.694, 0.25], ["V", "8f", 0.2184, 0.4186, 0.247], ["O", "8f", 0.1352, 0.1074, 0.7113], ["O", "8f", 0.1433, 0.2968, 0.1918], ["O", "8f", 0.1782, 0.4857, 0.5033]]}}, "notes_on_the_results": {"notes": ["Through its 6 O, Tl shares corners with 8 V. Through its 4 O, V shares corners with 4 Tl and 2 V (V–O–V 145°). That count leaves out Rb.", "No moments survive from a start with parallel spins.", "The band gap is indirect, from a point near k = (0.63, 0, 0.33) to Γ. The least direct gap lies at the zone-boundary point k = (0, 1, 0). Here k is in the reciprocal axes of the conventional cell."]}, "run_times": {"relaxation_and_ground_state": ["The learned potential PET-OMat, first guess at the structure, which DFT may not use (20 atoms): 8 s on 4 vCPUs (AMD EPYC).", "Our DFT code, r²SCAN single point, 2 runs (20 atoms): 14 s (16 k-points) and 34 s (24 k-points, spin-polarised) on 4 vCPUs (Intel Xeon).", "Our DFT code, r²SCAN single point (20 atoms, 120 k-points): 10 s on 16 vCPUs (Intel Xeon).", "Our DFT code, r²SCAN relaxation (20 atoms, 24 k-points, 7 steps): 9 s on 16 vCPUs (Intel Xeon).", "Our DFT code, r²SCAN single point with band energies, 2 runs (20 atoms, 24 k-points): 8 s (bands at 29 k-points) and 13 s (bands at 65 k-points) on 16 vCPUs (Intel Xeon).", "Our DFT code, r²SCAN+SOC single point with band energies (20 atoms, 16 k-points, bands at 13 k-points): 17 s on 16 vCPUs (Intel Xeon).", "Together these used 19 vCPU-minutes."]}}